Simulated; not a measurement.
{"formula": "Rb2V3O8", "space_group": "P4bm", "property": "piezoelectric response", "method": {"name": "r²SCAN+U (U = 1 eV on V), from the Berry phases and stresses of strained cells, the Born charges and the vibrations at Γ, at 0 K, with those charges from Berry phases, and with the electronic permittivity in HSE06, in its magnetic order", "program": "dft", "known_error": "In our tests of r²SCAN on three crystals like wurtzite, d₃₃ was 2 to 20% from the measured one, and a soft crystal's coefficients, or those whose electrons' and atoms' parts largely cancel, can be much further off; none of those tests was on a magnet."}, "notes": ["Perturbation theory here doesn't take r²SCAN with spin, so the electronic permittivity, on which k² and g rest in part, is HSE06's. In our tests HSE06's electronic permittivity was 5% below the measured one in MnO, and 7 to 25% below PBEsol+U's in four oxides.", "The coefficients are the independent ones of one domain, in Voigt's notation, with x along a and y in the plane of a and b. e is for a held strain, and d for a free crystal. Both change sign in the inverted crystal.", "The remaining notes are on the crystal's structure and ground state.", "r²SCAN+U can choose the wrong magnetic order, or give one to a crystal that really has none.", "A U can give moments to a compound with one d electron that really has none, as it does the metal SrVO₃, and VO₂, whose ions really pair."], "caution": "Some of these results are doubtful; see the notes after them.", "structure": {"cell": {"a": 8.898, "c": 5.614}, "sites": [["Rb", "4c", 0.1698, 0.6698, 0], ["V", "2a", 0, 0, 0.4695], ["V", "4c", 0.3664, 0.8664, 0.4749], ["O", "2a", 0, 0, 0.7546], ["O", "2b", 0.5, 0, 0.3594], ["O", "4c", 0.3703, 0.8703, 0.7655], ["O", "8d", 0.085, 0.1929, 0.3672]], "relaxed_in": "r²SCAN+U (U = 1 eV on V)", "starting_structure": "a calculated one from the Materials Project"}, "values": {"largest_longitudinal_e_C_per_m2": 0.38, "largest_longitudinal_d_pC_per_N": 12.1, "largest_shear_d_pC_per_N": 25.5, "size_of_hydrostatic_d_pC_per_N": 8.0, "largest_longitudinal_g_mV_m_per_N": 200, "largest_thickness_coupling_k2_percent": 4.9, "largest_shear_thickness_coupling_k2_percent": 10.5, "largest_clamped_film_e31f_C_per_m2": 0.24, "largest_harvesting_figure_GPa": 0.91, "e_C_per_m2": {"e15": 0.35, "e31": 0.09, "e33": 0.27}, "d_pC_per_N": {"d15": 25.5, "d31": -0.6, "d33": 9.3}, "elastic_constants_GPa": {"C11": 117, "C12": 57.7, "C13": 22.1, "C33": 32.5, "C44": 13.7, "C66": 39.1}}, "ground_state": {"method": "r²SCAN+U", "program": "dft", "energy_above_hull_meV_per_atom": 0, "magnetic_order": "ferromagnetic", "kind_of_order_is_decided_in_this_method": false}, "notes_on_the_results": {"notes": ["The longitudinal e is largest in size along any direction 44° from c, at +0.38 C/m². Of that, +0.24 comes from the electrons with the atoms held, and +0.14 from the atoms' shifts, to which the vibration at 1012 cm⁻¹ (74% O and 26% V, by kinetic energy) gives +0.17.", "A plate's most nearly longitudinal thickness vibration has a coupling k² of up to 4.9%, with the plate's normal along (x, y, z) = (0.20, 0.00, 0.98). Along it, the static permittivity with the cell held is 5.3, and the stiffness against stretching is 34 GPa. A shear thickness vibration's k² is up to 10.5%, with the normal along any direction normal to c. Its motion is along (x, y, z) = (0.00, 0.00, 1.00) if the normal lies along x, with an e of 0.35 C/m² in size and a stiffness at zero field of 13.7 GPa. The static permittivity along that normal is 8.6.", "In a film that its substrate holds in the plane, the transverse coefficient e₃₁,f, which is the charge on its faces for a stretch in the plane, is up to 0.24 C/m² in size, with the film's normal along any direction 42° from c. With that normal, e₃₁,f is −0.24 C/m² for a stretch along (x, y, z) = (0.75, 0.00, −0.66) if the normal lies between x and z, against −0.14 for one across that. Of the −0.24, −0.56 comes from the electrons with the atoms held, and +0.32 from the atoms' shifts, to which the vibration at 1012 cm⁻¹ (74% O and 26% V, by kinetic energy) gives +0.17. The harvesting figure e₃₁,f²/ε is up to 0.91 GPa, with the normal along (x, y, z) = (0.42, 0.42, 0.81), where e₃₁,f is 0.23 C/m² in size and the film's relative permittivity is 6.7.", "In size, the largest longitudinal d is 12.1 pC/N, along any direction 43° from c. The largest voltage coefficient g of a plate with electrodes on its faces, which is d over the free crystal's permittivity, both along its normal, is 200 mV m/N, along any direction 25° from c. The largest shear coefficient of any cut is 25.5 pC/N in size, with the field along any direction normal to c, and the shear in a plane that contains the field. The hydrostatic coefficient, which is the polarisation that an equal pressure on all sides gives, is 8.0 pC/N in size. For a field along the polar axis, in whichever sense gives the larger result, the least of the three principal strain coefficients is −0.6 pC/N. That is no further from zero than its error of 0.8 pC/N, so its sign isn't settled.", "For comparison, the crystal was relaxed again and calculated wholly in PBEsol, with a U of 2.4 eV on V. Its volume there is 0.4% smaller. Its gap on the k-mesh is then 1.63 eV. That gives a largest longitudinal e of 0.45 C/m² and d of 18.2 pC/N, though a small error in the forces would change that d by more than a quarter. That relaxation, and any run in PBEsol with phonons or Berry phases, count in this record's times, but not in its values.", "The remaining notes are on the crystal's structure and ground state.", "The magnetic order is undecided, since the lowest states are too close to rank with confidence."]}, "run_times": {"this_property": ["r²SCAN+U finite-difference Γ-point phonons with their ground state (26 atoms, 45 k-points, spin-polarised): 21 min on 16 vCPUs (AMD EPYC).", "r²SCAN+U single point with Berry-phase polarisation, 28 runs (26 atoms, spin-polarised): from 67 s to 4.0 min (both of those: 80 k-points) on 16 vCPUs (AMD EPYC), summing to 72 min.", "r²SCAN+U single point with Berry-phase polarisation, 5 runs (26 atoms, spin-polarised): from 13 s (96 k-points) to 20 s (80 k-points) on one H100 GPU, summing to 74 s.", "HSE06 single point (26 atoms, 12 k-points, spin-polarised): 3.8 min on 16 vCPUs (AMD EPYC).", "HSE06 DFPT permittivity and Born charges with their ground state (26 atoms, 12 k-points, spin-polarised): 15 min on 32 vCPUs (AMD EPYC).", "PBEsol+U single point, 3 runs (26 atoms, spin-polarised): from 16 s (24 k-points) to 58 s (90 k-points) on 4 vCPUs, summing to 99 s.", "PBEsol+U search for the lowest filling of the orbitals (26 atoms, 8 k-points, spin-polarised, light settings): 9 s on 4 vCPUs (AMD EPYC 9R45).", "PBEsol+U relaxation (26 atoms, 24 k-points, spin-polarised, 6 steps): 53 s on 4 vCPUs (Intel Xeon Platinum 8375C).", "PBEsol+U single point with band energies, 2 runs (26 atoms, 90 k-points, spin-polarised): 75 s (bands at 19 k-points) and 1.7 min (bands at 27 k-points) on 4 vCPUs (Intel Xeon Platinum 8488C).", "PBEsol+U DFPT Γ-point phonons, permittivity and Born charges with their ground state (26 atoms, 45 k-points, 96-point k-mesh for the field's response in a reduced basis, spin-polarised): 2.6 min on one H100 GPU.", "PBEsol+U single point with Berry-phase polarisation, 4 runs (26 atoms, 96 k-points, spin-polarised): 98 s to 2.1 min each on 16 vCPUs, summing to 7.3 min.", "PBEsol+U single point with Berry-phase polarisation (26 atoms, 96 k-points, spin-polarised): 14 s on one H100 GPU.", "Together these used 36 vCPU-hours and 4.0 min of an H100."]}}